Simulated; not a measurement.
{"formula": "HoIr2Si2", "space_group": "P4/nmm", "property": "surface energy and work function", "of": {"face": "(0 0 1)", "terminations": ["half a plane of Ho, with Ir at 1.15 Å beneath it as cut", "half a plane of Ho, with Si at 1.20 Å beneath it as cut"]}, "method": {"name": "r²SCAN on a slab", "program": "our DFT code", "known_error": "In our r²SCAN tests, work functions were 0.2 eV too low on average and up to 0.7 (37 faces of 16 crystals), and five elements' mean surface energies within 21% of measurement; compounds' are untested."}, "notes": ["The surface stress is rough: in our test on one face of a metal, it went from 0.8 to 1.9 N/m with the mesh and the thickness.", "The cut leaves half of one plane on each side, and a face that ends in a whole plane can have very different values.", "The cut breaks 23.9 Ho–Ir (3.11 to 3.22 Å), 23.9 Ho–Si (3.14 to 3.17 Å) and 6.0 Ir–Si (2.35 Å) bonds per nm², for the two new faces together.", "The slab's two sides differ, so its energy and stress are their means, and any pair of numbers is in the order of the terminations.", "The slab is bare and stoichiometric. A learned potential (PET-OMat) chose its cut and starting positions, from which r²SCAN relaxed it, with its middle held. A reconstruction may have been missed, and no other thickness was tried.", "The values leave out spin–orbit coupling.", "The remaining notes are on the crystal's structure and ground state.", "A real form can lie above another if it is made at high pressure or temperature. DFT can also misrank two forms, as r²SCAN puts rutile above anatase, and hcp Co above bcc.", "Ho is calculated as trivalent, with its 4f electrons held in the core, so their moment and levels are left out. Its PAW file is pslibrary's, regenerated with an added f projector that was set by agreement with VASP.", "The ground state's values with spin–orbit coupling are our DFT code's without it, plus the changes that VASP finds in r²SCAN, since our DFT code can't add it with our PAW files that hold 4f electrons in the core."], "caution": "The crystal's structure or ground state is in some doubt; see the notes after the results.", "values": {"mean_surface_energy_J_per_m2": 2.0, "work_function_eV": [3.13, 2.61], "mean_tensile_surface_stress_averaged_over_directions_N_per_m": 1.6, "outer_atoms_move_out_from_slab_middle_A": [{"Ho": -0.32}, {"Ho": -0.46}]}, "structure": {"origin_choice": 2, "cell": {"a": 4.093, "c": 9.807}, "sites": [["Ho", "2c", 0.25, 0.25, 0.2536], ["Ir", "2a", 0.75, 0.25, 0], ["Ir", "2c", 0.25, 0.25, 0.6296], ["Si", "2b", 0.75, 0.25, 0.5], ["Si", "2c", 0.25, 0.25, 0.8693]], "relaxed_in": "r²SCAN", "starting_structure": "a calculated one from the Materials Project", "slab": {"atoms": 40, "thickness_A": 19.6, "surface_cell": {"a": 5.79, "b": 5.79, "gamma": 90.0}}}, "ground_state": {"method": "r²SCAN", "program": "our DFT code", "energy_above_hull_meV_per_atom": 29, "magnetic_order_without_4f_moments": "none"}, "notes_on_the_results": {"notes": ["Another cut of this face gives 1.87 J/m², as the mean of its two sides.", "The remaining notes are on the crystal's structure and ground state.", "The crystal lies 29 meV per atom above another structure of this formula, one from the Materials Project in space group I4/mmm."]}, "run_times": {"this_property": ["The learned potential PET-OMat, first guess at the structure, which DFT may not use (10 atoms): 13 s on 4 vCPUs (AMD EPYC).", "The learned potential PET-OMat, screening and relaxations of candidate slabs, 4 runs (at most 112 atoms): from 46 s (1 face) to 5.7 min (13 faces) on 16 vCPUs (AMD EPYC), summing to 8.8 min.", "Our DFT code, r²SCAN relaxation in a fixed cell, 5 runs (cell with vacuum): from 34 s (20 atoms, 81 k-points, 5 steps) to 2.4 min (30 atoms, 36 k-points, 5 steps) on 16 vCPUs (Intel Xeon), summing to 6.9 min.", "Our DFT code, r²SCAN single point, 9 runs: from 14 s (10 atoms, 1,372 k-points) to 1.8 min (30 atoms, 84 k-points, cell with vacuum) on 16 vCPUs, summing to 6.7 min.", "Together these used 6.0 vCPU-hours.", "These runs were for 5 cuts of its faces together."]}}